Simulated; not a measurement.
{"formula": "Mg3ZnO4", "space_group": "P-43m", "property": "electric field gradients and quadrupole couplings", "method": {"name": "r²SCAN", "program": "dft", "known_error": "In our tests on 74 crystals, 83 quadrupole couplings of various elements lay typically 10% from the measured ones, and within 25% four times in five, though small ones can be far off."}, "notes": ["The gradients are for atoms at rest. Vzz is the tensor's principal value of largest size. A coupling is the size of eQVzz/h, for the isotope's tabulated quadrupole moment Q (Stone, IAEA, INDC(NDS)-0833, 2021).", "The remaining notes are on the crystal's structure and ground state.", "The gap in r²SCAN is typically 20 to 30% too narrow, by our tests."], "caution": "The crystal's structure or ground state is in some doubt; see the notes after the results.", "structure": {"cell": {"a": 4.557}, "sites": [["Mg", "3c", 0, 0.5, 0.5], ["Zn", "1a", 0, 0, 0], ["O", "4e", 0.2518, 0.2518, 0.2518]], "relaxed_in": "r²SCAN", "starting_structure": "a calculated one from the Alexandria database"}, "values": {"sites": {"Mg": {"Vzz_1e21_V_per_m2": -0.061, "asymmetry": 0.0, "Vzz_axis": "along ⟨100⟩", "isotope": "25Mg", "quadrupole_coupling_size_MHz": 0.292, "highest_NQR_line_MHz": 0.088}, "Zn": {"Vzz_1e21_V_per_m2": 0.0}, "O": {"Vzz_1e21_V_per_m2": 3.69, "asymmetry": 0.0, "isotope": "17O", "quadrupole_coupling_size_MHz": 2.28, "highest_NQR_line_MHz": 0.685}}}, "ground_state": {"method": "r²SCAN", "program": "dft", "energy_above_hull_meV_per_atom": 107, "magnetic_order": "none"}, "notes_on_the_results": {"notes": ["Among the atoms of Mg, Vzz lies along 3 different directions.", "The remaining notes are on the crystal's structure and ground state.", "Another structure of this formula, one from the Materials Project in space group Pm-3m, lies 85 meV per atom below the crystal."]}, "run_times": {"this_property": ["r²SCAN single point with electric field gradients (8 atoms, 500 k-points): 5 s on 4 vCPUs (AMD EPYC)."]}}